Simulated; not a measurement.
{"formula": "Cs3PrDy2S6", "space_group": "C2/m", "property": "orbital make-up of the electronic states", "method": {"name": "r²SCAN+rVV10, with Löwdin's projections of the states", "program": "our DFT code", "known_error": "In our tests on 61 crystals, our DFT code and VASP agreed within 0.05 eV on a centre and 1 point on a share nine times in ten, but another choice of orbitals often changes a share by 10 to 60% of itself, and typically moves a centre by 0.1 eV, or by 0.3 for an early metal's d and 0.7 for a metal's p."}, "notes": ["Our DFT code projects the states on free atoms' orbitals, made orthogonal by Löwdin's method, and our own script averages over energy, so counts and shares are approximate.", "A shell's centre is the mean energy of the middle 80% of its filled states, over all its element's atoms, and its marks are the means around their 10% and 90% points. Its count includes its share of the bonds, so a formally empty shell has one too.", "Energies are from the valence-band top, and states are counted down to −17 eV. A shell may have gaps between its marks, so its centre is a mean and needn't be a level. Weight in a distant band can pull a mark far out, and the centre too.", "The shares of the highest filled and the lowest empty state are means over any states that are degenerate with them. Those within 0.3 eV can differ, since a flatter band nearby can outweigh that state.", "The rest of the states lies in shells that aren't named, such as most elements' outer s, or in no orbital, as between the atoms. Most metals' empty p shells aren't projected on, so their neighbours' counts and shares take in part of that weight.", "The empty d shell of Cs isn't projected on, so the other atoms' shares take in part of that weight.", "The d shells of Pr and Dy are wide enough to take in part of the neighbours' states, so their weight in the filled states can be too high.", "These states are calculated without spin–orbit coupling, which would split Cs 5p.", "The remaining notes are on the crystal's structure and ground state.", "Pr and Dy are calculated as trivalent, with their 4f electrons held in the core, so those moments and levels are left out. Their PAW files are pslibrary's, regenerated with an added f projector that was set by agreement with VASP.", "The gap in r²SCAN+rVV10 is usually too narrow, but the 4f levels that are left out, above all Pr's and Tb's, can really lie inside a wide gap, and make the real one narrower still."], "structure": {"cell": {"a": 7.13, "b": 12.35, "c": 8.38, "beta": 106.48}, "sites": [["Cs", "2a", 0, 0, 0], ["Cs", "4g", 0, 0.3353, 0], ["Pr", "2d", 0, 0.5, 0.5], ["Dy", "4h", 0, 0.1668, 0.5], ["S", "4i", 0.2171, 0, 0.6845], ["S", "8j", 0.234, 0.3278, 0.6854]], "relaxed_in": "r²SCAN+rVV10", "starting_structure": "a calculated one from the Alexandria database"}, "values": {"filled_shells": {"Cs 5p": {"electrons_per_atom": 6.0, "centre_eV": -7.91, "lower_mark_eV": -8.5, "upper_mark_eV": -7.6}, "Pr 5d": {"electrons_per_atom": 1.8, "centre_eV": null, "lower_mark_eV": null, "upper_mark_eV": -1.0}, "Dy 5d": {"electrons_per_atom": 1.8, "centre_eV": null, "lower_mark_eV": null, "upper_mark_eV": -1.0}, "S 3p": {"electrons_per_atom": 4.9, "centre_eV": -1.3, "lower_mark_eV": -2.3, "upper_mark_eV": -0.4}}, "shares_within_0.3_eV_of_the_valence_band_top_percent": {"S 3p": 94, "Dy 5d": 1, "Pr 5d": 1, "the rest": 4}, "shares_within_0.3_eV_of_the_conduction_band_bottom_percent": {"Dy 5d": 34, "Pr 5d": 27, "S 3p": 6, "the rest": 32}, "shares_of_the_highest_filled_state_percent": {"S 3p": 98, "the rest": 2}, "shares_of_the_lowest_empty_state_percent": {"Dy 5d": 35, "Pr 5d": 26, "S 3p": 5, "the rest": 34}}, "ground_state": {"method": "r²SCAN+rVV10", "program": "our DFT code", "energy_above_hull_meV_per_atom": 7, "magnetic_order_without_4f_moments": "none"}, "notes_on_the_results": {"notes": ["Part of Pr 5d lies far down, among the s bands, which pull its lower mark down to −10.8 eV, and can pull its centre too, which comes out at −2.60 eV, so neither is given as a value.", "Part of Dy 5d lies far down, among the s bands, which pull its lower mark down to −11.1 eV, and can pull its centre too, which comes out at −2.72 eV, so neither is given as a value.", "The highest energy at which Cs 5p holds most of the states is −7.48 eV, and the next band begins 4.50 eV above that."]}, "run_times": {"this_property": ["Our DFT code, r²SCAN+rVV10 single point with density of states (12 atoms, 75 k-points, 700-point k-mesh for the density of states): 63 s on 16 vCPUs (Intel Xeon)."]}}